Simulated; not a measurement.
{"formula": "Pt3GaB", "space_group": "P2_1/m", "property": "Bader charges", "method": {"name": "r²SCAN, with Bader's analysis of the density", "program": "our DFT code", "known_error": "In our tests on over 100 crystals, our DFT code's and VASP's mean charges of an element differed by 0.01 e in the median, and by about 0.3 e at most, in perchlorates, where our DFT code's match a calculation with all the electrons."}, "notes": ["Sites are numbered by element in the order of the structure's list, and are given only where an element's atoms differ by 0.05 e or more.", "A Bader charge is not an oxidation state: in a salt it's usually smaller, and in an alloy it also counts how the atoms share the space.", "Our own script averages the atoms' charges, and gives any maximum of the density on a bond between two like atoms of a non-metal or metalloid to those atoms.", "Electrons between the atoms, as in an electride, count as an atom's unless the density has a maximum there.", "The values leave out spin–orbit coupling."], "caution": "The crystal's structure or ground state is in some doubt; see the notes after the results.", "values": {"mean_charges_e": {"Pt": -0.43, "Ga": 0.84, "B": 0.44}, "charges_of_unlike_sites_e": {"Pt1": -0.31, "Pt2": -0.5, "Pt3": -0.47}, "mean_basin_volumes_Å3": {"Pt": 17.6, "Ga": 11.8, "B": 5.8}}, "structure": {"cell": {"a": 6.546, "b": 3.362, "c": 7.115, "beta": 115.67}, "sites": [["Pt", "2e", 0.0034, 0.25, 0.3201], ["Pt", "2e", 0.3221, 0.25, 0.9787], ["Pt", "2e", 0.6219, 0.25, 0.4101], ["Ga", "2e", 0.7584, 0.25, 0.8044], ["B", "2e", 0.2168, 0.25, 0.6547]], "relaxed_in": "r²SCAN", "starting_structure": "a calculated one from the Alexandria database"}, "ground_state": {"method": "r²SCAN", "program": "our DFT code", "energy_above_hull_meV_per_atom": 97, "magnetic_order": "none"}, "notes_on_the_results": {"notes": ["The remaining notes are on the crystal's structure and ground state.", "Started from a learned potential's guess instead, DFT relaxes the crystal into another form, with space group P2_1/m and 13.80 Å³ per atom, which is 19 meV per atom lower.", "Another structure of this formula, one from Alexandria in space group R32, lies 88 meV per atom below the crystal."]}, "run_times": {"this_property": ["Our DFT code, r²SCAN single point with Bader charges (10 atoms, 672 k-points): 15 s on 16 vCPUs (Intel Xeon)."]}}